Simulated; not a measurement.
{"formula": "Na2FeSe2", "space_group": "Ibam", "property": "orbital make-up of the electronic states", "method": {"name": "r²SCAN, with Löwdin's projections of the states", "program": "our DFT code", "known_error": "In our tests on 61 crystals, our DFT code and VASP agreed within 0.05 eV on a centre and 1 point on a share nine times in ten, but another choice of orbitals often changes a share by 10 to 60% of itself, and typically moves a centre by 0.1 eV, or by 0.3 for an early metal's d and 0.7 for a metal's p."}, "notes": ["Our DFT code projects the states on free atoms' orbitals, made orthogonal by Löwdin's method, and our own script averages over energy, so counts and shares are approximate.", "A shell's centre is the mean energy of the middle 80% of its filled states, over all its element's atoms, and its marks are the means around their 10% and 90% points. Its count includes its share of the bonds, so a formally empty shell has one too.", "Energies are from the valence-band top, and states are counted down to −12 eV, or −17 for Se 4p. A shell may have gaps between its marks, so its centre is a mean and needn't be a level. Weight in a distant band can pull a mark far out, and the centre too.", "The shares of the highest filled and the lowest empty state are means over any states that are degenerate with them. Those within 0.3 eV can differ, since a flatter band nearby can outweigh that state.", "The rest of the states lies in shells that aren't named, such as most elements' outer s, or in no orbital, as between the atoms. Most metals' empty p shells aren't projected on, so their neighbours' counts and shares take in part of that weight.", "These states are calculated without spin–orbit coupling, which would split Se 4p.", "The remaining notes are on the crystal's structure and ground state.", "r²SCAN can choose the wrong magnetic order, or give one to a crystal that really has none.", "r²SCAN puts the magnetic metals Cr, Fe and Co too low in energy beside many of their compounds, so this crystal's energy above the hull may be too high."], "caution": "The crystal's structure or ground state is in some doubt; see the notes after the results.", "values": {"filled_shells": {"Fe 3d": {"electrons_per_atom": 6.5, "centre_eV": -2.94, "lower_mark_eV": -4.5, "upper_mark_eV": -0.3}, "Se 4p": {"electrons_per_atom": 5.1, "centre_eV": -2.64, "lower_mark_eV": -4.4, "upper_mark_eV": -1.0}}, "shares_within_0.3_eV_of_the_valence_band_top_percent": {"Fe 3d": 88, "Se 4p": 4, "the rest": 8}, "shares_within_0.3_eV_of_the_conduction_band_bottom_percent": {"Fe 3d": 78, "Se 4p": 14, "the rest": 8}, "shares_of_the_highest_filled_state_percent": {"Fe 3d": 91, "Se 4p": 1, "the rest": 8}, "shares_of_the_lowest_empty_state_percent": {"Fe 3d": 76, "Se 4p": 12, "the rest": 12}}, "structure": {"cell": {"a": 6.644, "b": 11.995, "c": 5.776}, "sites": [["Na", "8j", 0.1614, 0.3572, 0], ["Fe", "4a", 0, 0, 0.25], ["Se", "8j", 0.2168, 0.1143, 0]], "relaxed_in": "r²SCAN", "starting_structure": "a calculated one from the Open Quantum Materials Database"}, "ground_state": {"method": "r²SCAN", "program": "our DFT code", "energy_above_hull_meV_per_atom": 1, "magnetic_order": "antiferromagnetic"}, "notes_on_the_results": {"notes": ["The remaining notes are on the crystal's structure and ground state.", "Without a U, the gap in r²SCAN of a compound with moments on an open d shell can be several times too narrow."]}, "run_times": {"this_property": ["Our DFT code, r²SCAN single point with density of states (20 atoms, 5×5×5 k-mesh, 11×11×11 k-mesh for the density of states, spin-polarised): 4.0 min on 16 vCPUs (Intel Xeon)."]}}